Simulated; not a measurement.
{"formula": "Hf10VSb5", "space_group": "I422", "property": "relaxed structure and formation energy", "method": {"name": "r²SCAN", "program": "dft", "known_error": "On magnetic metals in our tests, it missed measured formation enthalpies by 0.08 eV per atom and volumes by 2% on average. Its competing phases and elements may have used any of our builds. Put on one zero, their energies agreed within 0.13 meV per atom in nine of ten, but about one magnetic run in fifty ended in another state."}, "notes": ["A learned potential took the relaxation's first steps, and DFT finished it. No distortion of lower symmetry was looked for, except any that an order of spins or orbitals brings, so the crystal may be unstable against one.", "The values with spin–orbit coupling rest on a further run, with no atom moved and the spins started along c. All the others leave it out.", "The hull is built from a list of measured and predicted phases of these elements, in the same method. Most of those were relaxed by a learned potential and then loosely by DFT, which in a few left the potential's cell as it was.", "In our tests the cohesive energies of 22 transition metals missed by 0.4 eV per atom on average, and a compound carries its elements' errors in proportion.", "The states at the Fermi level are averaged over about 0.1 eV.", "A label such as Hf1 counts that element's sites, in the structure's order.", "The formation energy is relative to hcp Hf, bcc V and rhombohedral Sb.", "Our list of phases has no other structure of this formula, so none was compared.", "The relaxed crystal is itself among the listed phases, one from the Materials Project.", "r²SCAN can give a metal moments that are too large, or that the real one lacks, and can choose the wrong order."], "values": {"formation_energy_eV_per_atom": -0.503, "energy_above_hull_meV_per_atom": 0, "cohesive_energy_eV_per_atom": 5.57, "band_gap_eV": 0.0, "states_at_fermi_level_per_eV_per_atom": 0.66, "unenhanced_sommerfeld_coefficient_mJ_per_K2_per_mol_of_atoms": 1.57, "density_g_per_cm3": 12.01, "volume_Å3_per_atom": 21.12, "magnetic_order": "antiferromagnetic", "kind_of_order_is_decided_in_this_method": true, "net_moment_μB_per_formula_unit": 0.0, "formation_energy_with_spin_orbit_eV_per_atom": -0.506, "band_gap_with_spin_orbit_eV": 0.0, "states_at_fermi_level_with_spin_orbit_per_eV_per_atom": 0.67, "dimensions_of_bonding": 3, "is_polar": false, "nearest_neighbours_Å": {"Hf–Hf": 2.78, "V–Sb": 2.78, "Hf–V": 2.86, "Hf–Sb": 2.9}, "neighbours": {"Hf1": "10 Hf (2 at 2.78, 4 at 3.49 and 4 at 3.55 Å) and 4 Sb at 2.90 Å", "Hf2": "1 V at 2.86 Å, 5 Sb at 2.92 to 3.29 Å and 9 Hf at 3.14 to 3.65 Å", "V": "2 Sb at 2.78 Å and 8 Hf at 2.86 Å", "Sb1": "2 V at 2.78 Å and 8 Hf at 2.92 Å", "Sb2": "10 Hf at 2.90 to 3.29 Å"}, "shortest_distances_of_other_pairs_Å": {"Sb–Sb": 3.88}, "lowest_mixture_of_other_formulas": [{"formula": "Hf2Sb", "space_group": "Pnnm", "share_of_atoms": 0.938, "formation_energy_eV_per_atom": -0.524, "structure_is_by_analogy": true}, {"formula": "V", "share_of_atoms": 0.062}], "energy_above_that_mixture_meV_per_atom": -12}, "structure": {"cell": {"a": 11.017, "c": 5.568}, "sites": [["Hf", "4c", 0, 0.5, 0], ["Hf", "16k", 0.0763, 0.2166, 0.2377], ["V", "2a", 0, 0, 0], ["Sb", "2b", 0, 0, 0.5], ["Sb", "8j", 0.1634, 0.6634, 0.25]], "relaxed_in": "r²SCAN", "before_relaxation": {"source": "a calculated one from the Materials Project", "space_group": "I422", "cell": {"a": 10.993, "c": 5.577}, "sites": [["Hf", "4c", 0, 0.5, 0], ["Hf", "16k", 0.0762, 0.2157, 0.2366], ["V", "2a", 0, 0, 0], ["Sb", "2b", 0, 0, 0.5], ["Sb", "8j", 0.1636, 0.6636, 0.25]]}}, "run_times": {"relaxation_and_ground_state": ["The learned potential PET-OMat, first guess at the structure, which DFT may not use (16 atoms): 8 s on 4 vCPUs (AMD EPYC).", "r²SCAN single point, 3 runs (16 atoms): from 43 s (160 k-points, light settings) to 67 s (24 k-points, spin-polarised) on 4 vCPUs (Intel Xeon), summing to 2.9 min.", "r²SCAN single point, 11 runs: from 44 s (16 atoms, 160 k-points, spin-polarised, light settings) to 4.7 min (32 atoms, 144 k-points, spin-polarised) on 16 vCPUs (Intel Xeon), summing to 25 min.", "r²SCAN relaxation, 4 runs: from 43 s (16 atoms, 160 k-points, 5 steps) to 8.3 min (32 atoms, 60 k-points, spin-polarised, 4 steps) on 16 vCPUs (Intel Xeon), summing to 13 min.", "r²SCAN single point (32 atoms, 80 k-points, spin-polarised, light settings): 11 min on 16 vCPUs (Intel Xeon).", "r²SCAN single point with band energies (32 atoms, 144 k-points, bands at 108 k-points, spin-polarised): 12 min on 16 vCPUs (Intel Xeon).", "r²SCAN single point with density of states (32 atoms, 45 k-points, 360-point k-mesh for the density of states, spin-polarised): 6.9 min on 16 vCPUs (Intel Xeon).", "r²SCAN+SOC single point with density of states (32 atoms, 45 k-points, 360-point k-mesh for the density of states): 17 min on 16 vCPUs (Intel Xeon).", "Together these used 23 vCPU-hours."]}}